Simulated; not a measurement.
{"formula": "Cs3InAs2", "space_group": "Ibam", "property": "electric field gradients and quadrupole couplings", "method": {"name": "r²SCAN+rVV10", "program": "dft", "known_error": "In our tests on 74 crystals, 83 quadrupole couplings of various elements lay typically 10% from the measured ones, and within 25% four times in five, though small ones can be far off."}, "notes": ["The gradients are for atoms at rest. Vzz is the tensor's principal value of largest size. A coupling is the size of eQVzz/h, for the isotope's tabulated quadrupole moment Q (Stone, IAEA, INDC(NDS)-0833, 2021). A site's number counts its element's sites in the structure's order.", "Spin–orbit coupling is left out, which can move the gradients at and beside In. In our tests it moved some heavy elements' by next to nothing, and Bi's in Bi₂Se₃ by over half."], "caution": "The crystal's structure or ground state is in some doubt; see the notes after the results.", "structure": {"cell": {"a": 8.377, "b": 15.709, "c": 7.182}, "sites": [["Cs", "4a", 0, 0, 0.25], ["Cs", "8j", 0.2216, 0.3238, 0], ["In", "4b", 0.5, 0, 0.25], ["As", "8j", 0.1746, 0.5929, 0]], "relaxed_in": "r²SCAN+rVV10", "starting_structure": "a calculated one, made by putting other elements into a structure from the Materials Project or the Crystallography Open Database and relaxing it with the learned potential PET-OMat"}, "values": {"sites": {"Cs1": {"Vzz_1e21_V_per_m2": -16.5, "asymmetry": 0.23, "isotope": "133Cs", "quadrupole_coupling_size_MHz": 1.37, "highest_NQR_line_MHz": 0.292}, "Cs2": {"Vzz_1e21_V_per_m2": -11.0, "asymmetry": 0.71, "isotope": "133Cs", "quadrupole_coupling_size_MHz": 0.91, "highest_NQR_line_MHz": 0.185}, "In": {"Vzz_1e21_V_per_m2": -0.99, "asymmetry": 0.69, "isotope": "115In", "quadrupole_coupling_size_MHz": 18.6, "highest_NQR_line_MHz": 2.97}, "As": {"Vzz_1e21_V_per_m2": -16.4, "asymmetry": 0.14, "Vzz_axis": "at 88° to its shortest bond (to In)", "isotope": "75As", "quadrupole_coupling_size_MHz": 123, "highest_NQR_line_MHz": 61.8}}}, "ground_state": {"method": "r²SCAN+rVV10", "program": "dft", "energy_above_hull_meV_per_atom": 3, "magnetic_order": "none"}, "notes_on_the_results": {"notes": ["Among the atoms of As, Vzz lies along 2 different directions.", "By Löwdin's projections, As's p orbital along the axis of Vzz holds 1.43 electrons, and the two across it 1.20 each on average. These counts move charge from anions to cations, so they compare only between sites with like neighbours, and to about 0.03 electron. In our tests such counts followed large changes of a gradient, but not always those of about 10%.", "The remaining notes are on the crystal's structure and ground state.", "At its size, the gap in r²SCAN+rVV10 is typically 20 to 40% too narrow, by our tests, and can be under half the real one."]}, "run_times": {"this_property": ["r²SCAN+rVV10 single point with electric field gradients (12 atoms, 96 k-points): 21 s on 4 vCPUs (AMD EPYC).", "r²SCAN+rVV10 single point (12 atoms, 96 k-points): 26 s on 4 vCPUs (AMD EPYC).", "Together these used 3.1 vCPU-minutes."]}}